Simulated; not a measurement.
{"material": "amorphous Zr₇₅Al₁₃Ti₁₂ oxide", "family": "amorphous high-κ oxides", "design": {"base": "Zr", "second": "Al", "second_percent": 13, "third": "Ti", "third_percent": 12, "fourth": null, "fourth_percent": 0, "nitrogen": 0}, "nominal_atomic_percent": {"Al": 4.43, "O": 65.93, "Ti": 4.09, "Zr": 25.55}, "method": "One cell of this glass, which learned potentials quenched from the melt and DFT then relaxed. One cell's values scatter about the glass's. Springs kept the hot anions from pairing. So fast a quench leaves more disorder than a real glass has, and the composition may really crystallise or unmix. VASP then calculated the cells in r²SCAN+rVV10 at one k-point, without spin. A cell counts as relaxed if no force is over 0.15 eV/Å. A learned potential proposes how the ions follow a strain or a field, and directions in which it slides are pinned. That can leave one cell's modulus a fifth too high. The moduli are Voigt's averages, an upper bound. Neighbours are counted within 1.32 times the cation's usual distance to its three nearest anions, and their means are over the cations. The mean bond length averages each kind of bond's median. The formation energy is from the elements' crystals and molecules, whose runs had their own cutoff and k-meshes, with no correction. The electrons' responses are plain r²SCAN's. The spectrum is of independent electrons on a finer mesh, with the empty bands raised by HSE06's shift. Tauc's line is fitted where α is 30,000 to 200,000 per cm, and no gap is given where it ends well below the cells' lowest transitions. The index is at 633 nm, from ε∞ in a finite field, with that spectrum's dispersion.", "check_against_measurements": {"summary": "Against measurements on dense films and bulk glasses of oxides and oxynitrides, this method's mean error, and its root-mean-square error in a change, were: density 1% low and 5% (45 cases); Young's modulus 18% low and 21% (29 cases); index 1% high and 3% (34 cases); dielectric constant κ 3% low and 37% (76 cases); Tauc gap 13% low and 23% (31 cases, and 1 with no value). Over amorphous materials of all sorts, they were 1% high and 2% for 50 bond lengths, and 1% high and 13% for 53 coordination numbers. No formation energy or thermal conductivity was compared.", "properties": {"density": {"bar": "met", "least_change_taken_as_resolved": "12%"}, "Young's modulus": {"bar": "missed, with an error in a change of 21% (23% among films), against a bar of 11% and 64% for predicting no change", "least_change_taken_as_resolved": "26%"}, "refractive index": {"bar": "missed, with an error in a change of 4.1% among films, against a bar of 3.5% and 19% for predicting no change", "least_change_taken_as_resolved": "7%"}, "dielectric constant κ": {"bar": "missed, with an error in a change of 37% (45% among films), against a bar of 15% and 90% for predicting no change", "least_change_taken_as_resolved": "57%"}, "Tauc gap": {"bar": "missed, with an error in a change of 23%, against a bar of 9% and 39% for predicting no change", "least_change_taken_as_resolved": "26%"}, "mean bond length": {"bar": "missed, with an error in a change of 2.7% among films, against a bar of 2% and 22% for predicting no change", "least_change_taken_as_resolved": "4%"}, "mean coordination number": {"bar": "missed, with an error in a change of 13% (15% among films), against a bar of 10% and 69% for predicting no change", "least_change_taken_as_resolved": "17%"}}}, "known_limit": "In the comparison with measurements, five of nine films with much La or Zr had a calculated κ of 1.6 to 1.8 times the measured one, though two of LaLuO₃ had a third too little. So a rise in κ that comes from adding either may not be real.", "atoms_in_the_cell": {"Al": 4, "O": 66, "Ti": 4, "Zr": 26}, "density_g_per_cm3": 4.978, "youngs_modulus_gpa": 125.832, "mean_coordination": 5.971, "mean_bond_length_angstrom": 2.074, "formation_energy_ev_per_atom": -3.552, "static_dielectric_constant": 19.121, "refractive_index": 2.139, "tauc_gap_ev": 4.642, "bulk_modulus_gpa": 120.07, "shear_modulus_gpa": 47.472, "electronic_dielectric_constant": 4.414, "hse06_gap_between_levels_at_gamma_ev": 4.393, "failures": [], "structure_from_the_learned_potential": {"cubic_cell_side_angstrom": 10.747, "positions_angstrom": {"Al": [[0.486, 4.457, 7.866], [3.332, 0.449, 10.628], [8.719, 3.641, 7.613], [0.609, 5.893, 2.693]], "O": [[8.011, 4.922, 8.635], [5.404, 7.233, 6.385], [9.068, 9.121, 1.933], [3.75, 9.751, 2.511], [4.643, 10.019, 10.623], [10.109, 0.313, 9.588], [9.092, 10.101, 7.051], [4.753, 5.129, 8.301], [5.772, 0.123, 7.692], [0.84, 5.875, 6.792], [6.215, 4.62, 6.171], [9.801, 6.918, 3.291], [7.556, 6.1, 0.886], [7.002, 7.947, 4.267], [10.429, 5.257, 1.289], [2.163, 4.902, 2.084], [3.587, 1.453, 9.166], [0.919, 4.971, 4.265], [1.727, 2.35, 4.246], [1.79, 3.282, 7.638], [9.18, 1.845, 3.945], [9.456, 7.546, 10.008], [5.617, 7.317, 9.353], [1.3, 10.087, 4.478], [6.53, 2.125, 4.893], [0.884, 10.303, 2.116], [8.671, 3.61, 0.156], [6.946, 5.774, 3.248], [6.456, 1.285, 0.181], [3.829, 9.324, 8.134], [7.544, 9.722, 10.153], [10.443, 1.374, 6.241], [7.533, 8.263, 7.901], [4.233, 2.382, 6.58], [3.454, 5.442, 5.276], [1.822, 10.32, 10.191], [6.881, 10.162, 5.341], [2.085, 8.264, 6.307], [10.068, 3.035, 8.481], [1.458, 7.499, 2.728], [9.369, 4.297, 3.802], [2.783, 6.738, 8.412], [4.868, 4.504, 3.272], [8.161, 6.405, 6.141], [1.827, 0.181, 7.281], [6.453, 8.895, 1.993], [0.282, 2.692, 1.766], [2.632, 1.225, 1.322], [5.918, 2.893, 8.482], [4.688, 6.453, 1.333], [2.779, 7.635, 0.004], [10.211, 7.965, 5.592], [2.946, 4.355, 10.114], [0.318, 5.106, 9.532], [0.311, 8.821, 8.2], [3.985, 2.193, 3.387], [9.91, 4.193, 6.408], [5.505, 4.424, 0.072], [1.138, 2.261, 10.144], [9.38, 9.963, 4.602], [4.065, 10.595, 4.942], [6.211, 0.543, 2.83], [4.451, 7.615, 3.732], [6.866, 3.254, 2.038], [7.868, 2.296, 6.955], [9.063, 1.088, 1.384]], "Ti": [[2.529, 6.621, 6.601], [5.955, 5.127, 1.785], [5.779, 2.267, 3.256], [6.042, 2.884, 6.596]], "Zr": [[10.652, 2.916, 4.834], [6.821, 3.026, 10.296], [1.213, 4.038, 0.379], [8.338, 0.833, 5.505], [2.588, 0.516, 3.278], [3.706, 3.29, 8.479], [3.956, 0.268, 6.925], [9.196, 5.659, 10.346], [2.15, 8.69, 8.986], [5.522, 9.479, 3.856], [0.597, 1.487, 8.343], [6.451, 6.258, 7.75], [5.502, 6.136, 4.703], [0.342, 0.829, 0.684], [9.932, 5.972, 5.27], [2.888, 4.063, 3.816], [0.404, 9.769, 6.243], [7.445, 10.602, 1.217], [5.724, 9.434, 9.105], [10.62, 8.992, 3.275], [3.307, 7.895, 1.999], [9.163, 9.243, 8.994], [8.109, 8.52, 5.928], [4.098, 6.108, 10.033], [7.861, 7.478, 2.367], [9.064, 3.142, 2.149]]}}, "structure_relaxed_by_dft": {"cubic_cell_side_angstrom": 10.753, "positions_angstrom": {"Al": [[0.489, 4.456, 7.876], [3.341, 0.455, 10.626], [8.737, 3.634, 7.608], [0.612, 5.899, 2.697]], "O": [[8.025, 4.913, 8.63], [5.483, 7.267, 6.384], [9.061, 9.136, 1.941], [3.76, 9.756, 2.519], [4.661, 10.042, 10.626], [10.134, 0.316, 9.579], [9.082, 10.099, 7.056], [4.757, 5.138, 8.3], [5.775, 0.129, 7.692], [0.813, 5.885, 6.81], [6.211, 4.622, 6.174], [9.809, 6.915, 3.288], [7.567, 6.089, 0.891], [7.018, 7.944, 4.257], [10.455, 5.281, 1.28], [2.167, 4.906, 2.097], [3.559, 1.44, 9.136], [0.924, 4.984, 4.276], [1.728, 2.354, 4.256], [1.799, 3.292, 7.629], [9.177, 1.837, 3.954], [9.44, 7.56, 10.063], [5.624, 7.321, 9.365], [1.298, 10.086, 4.478], [6.53, 2.117, 4.9], [0.895, 10.307, 2.11], [8.676, 3.608, 0.16], [6.939, 5.782, 3.238], [6.445, 1.311, 0.206], [3.839, 9.323, 8.132], [7.549, 9.772, 10.139], [10.444, 1.362, 6.246], [7.557, 8.245, 7.923], [4.232, 2.4, 6.576], [3.463, 5.459, 5.306], [1.83, 10.333, 10.182], [6.878, 10.156, 5.352], [2.076, 8.267, 6.321], [10.088, 3.041, 8.481], [1.456, 7.503, 2.722], [9.383, 4.289, 3.788], [2.782, 6.739, 8.412], [4.856, 4.527, 3.276], [8.16, 6.393, 6.139], [1.823, 0.163, 7.277], [6.445, 8.89, 1.987], [0.276, 2.696, 1.769], [2.637, 1.226, 1.316], [5.903, 2.895, 8.484], [4.683, 6.458, 1.327], [2.78, 7.65, 0.001], [10.21, 7.962, 5.597], [2.955, 4.353, 10.119], [0.324, 5.103, 9.539], [0.304, 8.82, 8.213], [3.987, 2.205, 3.38], [9.922, 4.186, 6.4], [5.513, 4.438, 0.069], [1.137, 2.271, 10.154], [9.384, 9.965, 4.608], [4.073, 10.613, 4.952], [6.223, 0.543, 2.845], [4.459, 7.616, 3.739], [6.859, 3.268, 2.059], [7.869, 2.297, 6.965], [9.065, 1.081, 1.374]], "Ti": [[2.498, 6.614, 6.608], [5.945, 5.132, 1.787], [5.78, 2.262, 3.258], [6.044, 2.883, 6.591]], "Zr": [[10.653, 2.909, 4.836], [6.824, 3.035, 10.291], [1.224, 4.043, 0.391], [8.341, 0.823, 5.518], [2.59, 0.515, 3.283], [3.716, 3.306, 8.48], [3.949, 0.277, 6.942], [9.211, 5.657, 10.361], [2.15, 8.699, 8.986], [5.519, 9.479, 3.863], [0.624, 1.493, 8.349], [6.472, 6.261, 7.763], [5.515, 6.141, 4.713], [0.344, 0.832, 0.68], [9.926, 5.969, 5.265], [2.892, 4.073, 3.838], [0.387, 9.768, 6.241], [7.431, 10.603, 1.22], [5.734, 9.434, 9.105], [10.628, 8.998, 3.265], [3.309, 7.898, 1.997], [9.175, 9.245, 9.002], [8.101, 8.518, 5.934], [4.1, 6.117, 10.033], [7.869, 7.481, 2.366], [9.05, 3.105, 2.154]]}}, "run_times": ["melt and quench on the learned potential PET-MAD-S 1.6 (with VASP's single points, to correct its pressure), 6 runs (97 to 102 atoms): 4,423 to 11,556 s each on 4 vCPUs (AMD EPYC, Intel Xeon).", "r²SCAN+rVV10 relaxation in VASP, 6 runs (97 to 102 atoms): 318 to 565 s each on 16 vCPUs (AMD EPYC, Intel Xeon).", "r²SCAN response to a field in VASP, 4 runs (97 to 102 atoms): 1,089 to 2,063 s each on 16 vCPUs (AMD EPYC, Intel Xeon).", "r²SCAN+rVV10 force constants in VASP, 4 runs (97 to 102 atoms): 590 to 852 s each on 16 vCPUs (AMD EPYC, Intel Xeon).", "r²SCAN+rVV10 elastic constants in VASP, 6 runs (97 to 102 atoms): 812 to 1,571 s each on 16 vCPUs (AMD EPYC).", "HSE06 levels in VASP, 4 runs (97 to 102 atoms): 223 to 460 s each on 16 vCPUs (AMD EPYC).", "r²SCAN optical spectrum in VASP, 4 runs (97 to 102 atoms): 610 to 1,001 s each on 16 vCPUs (AMD EPYC, Intel Xeon)."]}